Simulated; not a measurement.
{"step": "Si–H → bare Si + H in a nearby bond", "site": "a dangling bond on Si, backed by two O and one Ge", "place": "1.1 Å into the amorphous SiO₂ from interface 2, Ge(001) under SiO₂", "stack": "SiO₂ on Ge(001)", "series": ["H that leaves one passivated site, to end in a nearby bond (at H101, a dangling bond on Si, backed by two O and one Ge) in a stack of SiO₂ on Ge(001), by the charge", "the step X–H → bare X + H in a nearby bond (X is the site's own atom), at the dangling bonds in a stack of SiO₂ on Ge(001)"], "model": "The clean cell has 201 atoms and is 11.4 × 11.4 Å in the plane. It repeats 17 Å of Ge and 12 Å of amorphous SiO₂, with no vacuum. In the plane the Ge has r²SCAN's lattice constant (a = 5.677 Å). The film is one small, fully bonded network of about 2.2 g/cm³, which stands in for the glass. The channel's atoms with one, two and three bonds to O number 2, 5 and 0 at interface 1, and 2, 6 and 0 at interface 2. The cell is one of 48 networks that were annealed by switching bonds under a model of springs, with four H atoms on chosen sorts of site. The learned potential PET-MAD relaxed the lowest, and r²SCAN chose among eight for a low energy, a clean gap, a small field in the channel and a usual density. The cell was aged until 47 anneals and pushes with PET-MAD proposed nothing that r²SCAN put 0.01 eV lower. r²SCAN then relaxed its atoms and its period. A real interface has many local structures, and this is only one.", "method": "Plane-wave PAW DFT in our DFT code, with waves that fade out about a cutoff of 510 eV and end at 561, the one k-point (¼, ¼, ¼) and 0.01 eV of Gaussian smearing. A model of springs sketched routes for this step, with its possible partners and the sides from which they meet. PET-MAD and another learned potential followed those, and proposed 2 routes. The meta-GGA r²SCAN took a single point at each one's top, and relaxed the ends of each, with all atoms free in a fixed lattice. It ran a climbing-image nudged elastic band of five inner images on 2 of them, and the one with about the lowest top is given, with a preference for the named bonds and for low ends. The screened hybrid HSE06 then relaxed that route's ends and band again. The values in the double range-separated hybrid HISS are single points on HSE06's structures. The values in the GGA RPBE are single points on r²SCAN's structures. The periodic images of each stage's fitted dipole are removed by this study's own model of layered dielectrics. Every functional's start, top and end were solved with a search for lower electronic states. This is one step at one site of one model, and another mechanism can be lower. The energies have no vibrations, tunnelling or temperature.", "known_errors": "Against 10 measured activation energies of H₂'s reaction with dangling bonds and of the H's loss, with zero-point terms, HSE06 was 0.35 eV off on average (16% of their size). That missed our marks, but beat predicting no change between like cases. The others' mean misses were: HISS 0.36 eV (17%), r²SCAN 0.39 eV (18%). At the Si and Ge of a channel, its barriers counted from H₂ in the gas were on average 0.33 eV too low (21%), and its energies to free an H atom 0.48 eV too high (18%). Some of the measured barriers count from H₂ dissolved in the oxide, which could move that first error by 0.1 eV (6%) either way. Those are all in Si, SiGe, SiC or SiO₂, and no other material's, passivant's or step's energy was checked. In 162 cases drawn at random, a wider search from another seed found a top over 0.1 eV lower in r²SCAN for 11, by up to 1.05 eV (65% of its barrier). In 124 cases, VASP's r²SCAN barrier on the same structures differed by 0.01 eV on average (0.9%).", "conventions": "The reaction energy is the end's less the start's. Each is this route's own local minimum, with the reactants or the products side by side, and their lowest form can lie well under it. Atoms keep their numbers in the clean stack, but for added ones and the site's own H, which follow those, and z runs across the layers. Each near atom is given in one periodic image, so a bond may cross the cell's edge. An IAO charge is an atom's charge in our DFT code's intrinsic atomic orbitals.", "bonds_in_HSE06": {"broken": ["Ge8–Ge11", "Si100–H202"], "formed": ["Ge8–H202", "Ge11–H202"]}, "barrier_eV": {"HSE06": 3.47, "HISS": 3.83, "r²SCAN": 3.32, "RPBE": 3.09}, "reverse_barrier_eV": {"HSE06": 0.96, "HISS": 1.07, "r²SCAN": 0.94, "RPBE": 0.91}, "reaction_energy_eV": {"HSE06": 2.51, "HISS": 2.76, "r²SCAN": 2.38, "RPBE": 2.18}, "agreement_of_the_functionals": {"spread_of_the_barrier": "0.74 eV, or 21% of HSE06's barrier", "all_give_the_reaction_energy_one_sign": true}, "paths": {"HSE06": {"distance_along_it_angstrom": [0.0, 1.02, 2.03, 2.96, 3.92, 4.98, 5.88], "uncorrected_energy_eV": [0.0, 0.07, 0.45, 1.71, 3.47, 2.65, 2.51], "lengths_angstrom": {"Ge8–Ge11": [2.54, 2.54, 2.57, 2.66, 2.94, 3.33, 3.44], "Ge8–H202": [3.2, 3.22, 2.99, 2.58, 2.25, 1.84, 1.84], "Ge11–H202": [4.42, 4.23, 3.5, 2.52, 1.71, 1.63, 1.62], "Si100–H202": [1.48, 1.48, 1.48, 1.59, 2.18, 2.87, 3.19]}}, "r²SCAN": {"distance_along_it_angstrom": [0.0, 1.03, 2.01, 3.03, 3.96, 4.89, 5.83], "uncorrected_energy_eV": [0.0, 0.07, 0.46, 1.98, 3.32, 2.58, 2.38], "lengths_angstrom": {"Ge8–Ge11": [2.54, 2.55, 2.57, 2.65, 2.91, 3.28, 3.39], "Ge8–H202": [3.2, 3.21, 2.98, 2.59, 2.25, 1.82, 1.77], "Ge11–H202": [4.42, 4.21, 3.47, 2.37, 1.68, 1.65, 1.66], "Si100–H202": [1.48, 1.48, 1.49, 1.68, 2.29, 2.81, 3.16]}}}, "hydrogen's_vibrations_in_r²SCAN": {"moving_atoms_with_all_others_held": ["H202"], "harmonic_modes_per_cm": {"start": [711, 813, 2195], "top": [334, 664, 1070], "end": [634, 649, 1480]}, "note": "The top's unstable mode needs atoms that are held here, so it isn't among these, and the top's zero-point term keeps a mode too many.", "zero_point_energy_to_add_eV": {"barrier": {"H": -0.102, "D": -0.072}, "reverse_barrier": {"H": -0.043, "D": -0.03}, "reaction_energy": {"H": -0.059, "D": -0.042}}}, "rates": {"about": "Estimates as (kT/h) exp(−barrier/kT), with any zero-point term above, and with no entropy or tunnelling. They are for atoms that already lie as at that end, so the supply of a reactant isn't in them. A barrier under 0.15 eV has none, nor has a path with no top between its ends, or an end that is held or that lies over a dip. The isotope ratio is from the harmonic partition functions of the modes above. An error of 0.1 eV is a factor of 18 at 125 °C, and of 6 at 400 °C.", "forward at 125 °C": {"log10_per_second": {"HSE06": -29.7, "HISS": -34.3, "r²SCAN": -27.8, "RPBE": -24.9}, "spread_in_decades": 9.4, "rate_over_that_with_D_for_every_moving_H": 2.0}, "forward at 400 °C": {"log10_per_second": {"HSE06": -12.1, "HISS": -14.8, "r²SCAN": -10.9, "RPBE": -9.2}, "spread_in_decades": 5.6, "rate_over_that_with_D_for_every_moving_H": 1.4}, "reverse at 125 °C": {"log10_per_second": {"HSE06": 1.3, "HISS": -0.1, "r²SCAN": 1.6, "RPBE": 1.9}, "spread_in_decades": 2.0, "rate_over_that_with_D_for_every_moving_H": 1.3}, "reverse at 400 °C": {"log10_per_second": {"HSE06": 6.3, "HISS": 5.5, "r²SCAN": 6.4, "RPBE": 6.7}, "spread_in_decades": 1.2, "rate_over_that_with_D_for_every_moving_H": 1.1}}, "electrons_in_HSE06": {"gap of Ge, eV": 0.67, "start": {"iao_charges": {"H202": -0.14, "Si100": 1.19, "Ge8": 0.43, "Ge11": -0.07}}, "top": {"iao_charges": {"H202": 0.01, "Si100": 0.85, "Ge8": 0.6, "Ge11": -0.05}, "localised orbitals over the valence edge of Ge": [{"eV": -0.18, "spin": "both", "filling": 1.0, "largest_shares": {"Si100": 0.23, "Ge14": 0.12, "Ge8": 0.11, "H202": 0.07}}]}, "end": {"iao_charges": {"H202": -0.09, "Si100": 0.8, "Ge8": 0.64, "Ge11": 0.08}, "localised orbitals over the valence edge of Ge": [{"eV": -0.18, "spin": "both", "filling": 1.0, "largest_shares": {"Si100": 0.33, "Ge14": 0.11, "Ge8": 0.11, "O140": 0.05}}]}}, "ends_in_HSE06": {"start": [{"atom": "H202", "bonds_angstrom": {"Si100": 1.478}}, {"atom": "Si100", "bonds_angstrom": {"H202": 1.478, "O150": 1.6, "O140": 1.628, "Ge8": 2.375}, "bond_angles_degrees": [92.9, 109.6, 110.3, 112.3, 113.1, 117.7]}, {"atom": "Ge8", "bonds_angstrom": {"O145": 1.8, "Si100": 2.375, "Ge14": 2.442, "Ge11": 2.54}, "bond_angles_degrees": [100.8, 104.0, 109.2, 112.0, 113.5, 117.0]}, {"atom": "Ge11", "bonds_angstrom": {"Ge3": 2.438, "Ge19": 2.468, "Ge24": 2.51, "Ge8": 2.54}, "bond_angles_degrees": [94.3, 107.3, 107.6, 112.0, 115.5, 118.4]}], "end": [{"atom": "H202", "bonds_angstrom": {"Ge11": 1.624, "Ge8": 1.845}, "bond_angles_degrees": [165.3]}, {"atom": "Si100", "bonds_angstrom": {"O150": 1.665, "O140": 1.679, "Ge8": 2.568}, "bond_angles_degrees": [80.7, 96.5, 102.7]}, {"atom": "Ge8", "bonds_angstrom": {"O145": 1.781, "H202": 1.845, "Ge14": 2.532, "Si100": 2.568}, "bond_angles_degrees": [90.3, 91.1, 104.4, 105.5, 122.5, 129.8]}, {"atom": "Ge11", "bonds_angstrom": {"H202": 1.624, "Ge3": 2.416, "Ge19": 2.448, "Ge24": 2.465}, "bond_angles_degrees": [100.2, 101.5, 111.9, 112.3, 113.3, 116.2]}]}, "near_atoms_in_HSE06_angstrom": {"start": {"H202": [-0.8, -0.05, -2.46], "Ge11": [0.67, 0.23, 1.69], "Si100": [-1.78, 0.57, -1.55], "Ge8": [-0.66, 1.77, 0.17], "O150": [-2.4, -0.49, -0.52], "Ge3": [1.99, -1.55, 0.68], "O132": [2.4, 1.57, -0.64], "O155": [0.82, -2.64, -0.08], "O187": [2.98, -1.03, -0.69], "O145": [0.32, 3.08, -0.57], "Ge24": [-0.68, -1.32, 3.12], "Si118": [1.75, 2.92, -1.31], "O140": [-2.91, 1.36, -2.41], "Ge7": [-3.57, -1.48, 0.34], "Ge19": [2.18, 1.49, 3.18], "Ge14": [-2.06, 2.93, 1.8], "O183": [-2.26, -3.02, -2.17], "O185": [1.74, 2.64, -2.91], "O133": [0.28, -1.39, -4.65], "O165": [-4.48, -2.19, -1.02], "O188": [1.57, 0.9, -4.86], "Si113": [-3.32, 1.31, -3.98], "O192": [-2.89, -0.13, -4.55], "Si130": [-0.5, -2.78, -4.91], "Ge5": [-3.81, 4.12, 0.58], "O198": [-2.44, 2.43, -4.75], "O148": [-3.23, 4.88, -0.89]}, "top, those over 0.1 Å from the start": {"H202": [0.0, 0.0, 0.0], "Ge11": [0.59, 0.11, 1.6], "Si100": [-1.58, 0.28, -1.48], "Ge8": [-0.8, 2.11, -0.05], "O150": [-2.57, -0.1, -0.22], "Ge3": [2.04, -1.61, 0.75], "O132": [2.28, 1.63, -0.63], "O155": [0.96, -2.73, -0.08], "O187": [3.07, -0.95, -0.52], "O145": [0.33, 3.32, -0.71], "Si118": [1.77, 3.01, -1.38], "O140": [-2.65, 0.98, -2.54], "Ge7": [-3.6, -1.39, 0.37], "Ge19": [2.1, 1.54, 3.09], "Ge14": [-2.11, 3.04, 1.86], "O185": [1.82, 2.68, -2.97], "O165": [-4.41, -2.03, -1.08], "Si113": [-3.17, 1.17, -4.06], "O192": [-2.8, -0.17, -4.86], "O148": [-3.24, 4.99, -0.84]}, "end, those over 0.1 Å from the start": {"H202": [0.05, 0.87, 0.73], "Ge11": [0.81, 0.08, 1.93], "Si100": [-1.64, 0.21, -1.9], "Ge8": [-0.9, 2.08, -0.29], "O150": [-2.21, -0.42, -0.47], "O132": [2.3, 1.66, -0.67], "O187": [2.97, -0.93, -0.64], "O145": [0.3, 3.31, -0.75], "Ge24": [-0.72, -1.38, 3.2], "Si118": [1.76, 3.03, -1.4], "O140": [-2.98, 1.01, -2.51], "Ge7": [-3.47, -1.37, 0.3], "Ge19": [2.23, 1.57, 3.25], "O185": [1.79, 2.73, -2.99], "O165": [-4.4, -2.07, -1.05], "Si113": [-3.36, 1.21, -4.07], "O192": [-2.93, -0.13, -4.84]}}, "other_routes_in_r²SCAN": ["Its top lies 0.89 eV under the given one's, and in it Si100–O184 also forms."], "run_times": ["r²SCAN relaxation in our DFT code (201 atoms): 65 s on 16 vCPUs (AMD EPYC).", "r²SCAN single point with a search for lower states in our DFT code, 6 runs (201 atoms): 143 to 1,481 s each on 16 vCPUs (AMD EPYC, Intel Xeon).", "sketches of the reaction's routes from a model of springs: 4 s on 2 vCPUs (AMD EPYC).", "searches for saddles and their ends with a learned potential, and not DFT (201 atoms): 19 s on one shared H100.", "r²SCAN single point in our DFT code, 2 runs (201 atoms): 77 to 91 s each on 16 vCPUs (Intel Xeon).", "r²SCAN relaxation of a reaction's end in our DFT code, 2 runs (201 atoms): 137 to 154 s each on 16 vCPUs (AMD EPYC, Intel Xeon).", "search of the reaction's routes with the learned potential PET-MAD (201 atoms): 631 s on 16 vCPUs (AMD EPYC).", "r²SCAN relaxation of a reaction's end in our DFT code, 2 runs (201 atoms): 12 to 13 s each on one H100.", "r²SCAN elastic band in our DFT code, 2 runs (201 atoms): 1,414 to 1,466 s each on 16 vCPUs (Intel Xeon 6975P-C).", "HSE06 relaxation in our DFT code (201 atoms): 404 s on 16 vCPUs (AMD EPYC).", "HSE06 single point with a search for lower states in our DFT code (201 atoms): 45 s on one H200.", "HSE06 relaxation of a reaction's end in our DFT code, 2 runs (201 atoms): 21 to 22 s each on one H100.", "HSE06 elastic band in our DFT code (201 atoms): 114 s on one H100.", "HSE06 single point with a search for lower states in our DFT code, 5 runs (201 atoms): 46 to 79 s each on one H100.", "HISS single point with a search for lower states in our DFT code, 5 runs (201 atoms): 62 to 133 s each on one H100.", "HISS single point with a search for lower states in our DFT code (201 atoms): 64 s on one H200.", "RPBE single point with a search for lower states in our DFT code, 6 runs (201 atoms): 173 to 558 s each on 16 vCPUs (AMD EPYC, AMD EPYC 9755, Intel Xeon).", "r²SCAN displacements of hydrogen in our DFT code, 3 runs (201 atoms): 267 to 621 s each on 16 vCPUs (Intel Xeon)."]}